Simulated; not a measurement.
{"step": "Rh(cod)(Cp)* + O* → Rh(cyclo[CH2CH2CHCHCH2CHCHCH])(Cp)* + OH*", "abbreviations": {"cod": "1,5-cyclooctadiene, C8H12", "Cp": "cyclopentadienyl, C5H5"}, "face": "Rh(111)", "about": "Part of a network of reactions for the thermal atomic layer deposition of Rh on itself. The slab was cut from the crystal at rev-vdW-DF2's lattice (a = 3.811 Å), and is 6.6 Å thick, with its lowest 50% of atoms held. In rev-vdW-DF2's tests of this slab with Cl, CO and an adatom, a finer k-mesh than the energies' moved an energy of adsorption by up to 0.01 eV (0.6%), a wider cell (where the site was the same) by 0.04 eV (2.1%), and more held layers by 0.06 eV (3.0%), where the percentages are of those energies' mean size. The clean slab has no moment in rev-vdW-DF2, but r²SCAN+rVV10 has a magnetic state that is 3 meV an atom lower, which isn't used.", "method": "Plane-wave PAW DFT in our DFT code. rev-vdW-DF2 made the structures and vibrations, from starts that learned potentials proposed, and r²SCAN+rVV10, optB88-vdW and RPBE are single points on those structures. optB88-vdW is close kin to rev-vdW-DF2, so their agreement shows little, and RPBE has no dispersion, so it binds large fragments too weakly. A star marks what is adsorbed. Each fragment is alone in its cell on a clean face, where a film that grows is crowded and rough. Energies are electronic, with no zero-point energy unless they say so. The slab is Rh100, with its lowest 50 atoms held, in a cell of 1.57 nm² by 27.5 Å, with a dipole correction. Its k-mesh is 2×2 shifted for structures and 3×3 for energies, which are extrapolated from a Gaussian smearing of 0.2 eV. Each energy had a search for lower electronic states. rev-vdW-DF2's also tested for a magnet, and the other methods have spin only where it found one. Wavenumbers are with the slab held still, so by the reduced mass the stretch of a bond to one of its atoms is too low, by up to about half where that atom is much the lighter. Reactants and products are each at their lowest found, and apart, from runs that aren't among those timed here. For a metal complex that any cycle doses, a whole silane, H2, O2, O3 and N2O, that is only among the forms in which it lands from the gas. Atoms count as bonded within 1.22 times the sum of their covalent radii plus 0.1 Å, and hollows of different stacking aren't told apart.", "search": "The learned potential PET-MAD began 18 scans and 40 guesses with the bonds half made, and refined the lowest, which it also tried at 24 other places. Another learned potential climbed from 32 copies of the lowest tops. DFT tried 2 of the lowest paths, and a lower one may exist. Moves between sites and conformers are taken to be faster than the step. One calculator jumped between all these structures, which is the likely cause of any warning on its trajectory's energy.", "known_errors": ["Against 15 barriers of small molecules on Ru, Rh, Ir and NiAl, derived from measurements (three are those of functionals that match molecular beams, one of them RPBE), the mean absolute error was 0.41 eV (46% of the mean size) in rev-vdW-DF2, 0.50 (55%) in r²SCAN+rVV10, 0.35 (39%) in optB88-vdW and 0.16 (18%) in RPBE. On average rev-vdW-DF2 put the 7 from the gas 0.56 eV (77%) too low, the 5 splittings on the surface 0.29 eV (31%) too low and the 3 recombinations 0.28 eV (22%) too high. In rev-vdW-DF2, 29 differences between them of over 0.2 eV (0.87 on average) were 58% off, and 86% had the right sign. So rev-vdW-DF2 missed our pass mark (0.2 eV and 25%, with differences under 50% off and 85% right in sign). RPBE met it. Trends between faces are barely tested. No measured case had a halogen, a precursor or a large ligand, or was on Mo or a silicide.", "In all 26 whole reactions that were checked against tabulated enthalpies (of metal halides, carbonyls and RuO₄), all four methods put the way from the gaseous precursor to the film too far uphill, by a mean 1.6 to 1.9 eV a molecule (47% to 57% of the mean size). Their spread doesn't show this error, and how it's shared among the steps is unknown.", "A random 162 steps were searched again on PET-MAD alone, about three times as hard and from another seed. In rev-vdW-DF2 its top was over 0.1 eV lower (about 14% of a typical barrier) in 24, and that much higher in 11. Only 10 of the lower ones were converged saddles that lead to the products, and those were at most 0.5 eV lower.", "As a test of the program alone, VASP made r²SCAN+rVV10 single points on the same structures for 1099 steps of smaller fragments without spin. Its barriers differed from our DFT code's by a mean 0.004 eV (0.6% of their mean size), and by at most 0.03."], "outcome": "The top is a saddle that was converged on DFT's forces, with a negative curvature along its mode. DFT relaxations from its two sides gave the structures before and after it. Those could stop at 0.05 eV/Å, so either may be a shelf and no true minimum. It's the highest point of a path of several stages, not all of which DFT followed.", "top_above_the_reactants_eV": {"rev-vdW-DF2": 1.38, "r²SCAN+rVV10": 1.43, "optB88-vdW": 1.36, "RPBE": 1.73, "range": "0.37 eV, 25% of their mean size (0.07 eV without RPBE)"}, "reaction_energy_eV": {"rev-vdW-DF2": -1.27, "r²SCAN+rVV10": -1.53, "optB88-vdW": -1.21, "RPBE": 0.03, "range": "1.56 eV, 154% of their mean size (0.32 eV without RPBE)", "signs": "too near zero to tell"}, "rates": {"about": "By transition-state theory, at kT/h over the highest in free energy of the top and the two sides, with no tunnelling, diffusion or count of equivalent paths. Where two fragments meet, a constant is per site, and is to be multiplied by both coverages. The adsorbate's atoms vibrate harmonically on a rigid slab, with imaginary modes and those under 50 cm⁻¹ raised to that, which understates the entropy of what is loosely bound.", "°C": [200, 300, 400], "forward": {"rev-vdW-DF2_zero_point_change_to_the_top_eV": -0.2, "rev-vdW-DF2_prefactor_over_the_top_at_300_°C_per_s": "3.7e+12", "log10_rate_constant_per_s": {"rev-vdW-DF2": [0.0, 2.2, 3.8], "r²SCAN+rVV10": [-0.5, 1.8, 3.4], "optB88-vdW": [0.2, 2.4, 4.0], "RPBE": [-3.7, -0.9, 1.2], "range": [3.9, 3.3, 2.8], "range_without_RPBE": [0.7, 0.6, 0.6]}}, "backward": {"rev-vdW-DF2_zero_point_change_to_the_top_eV": -0.08, "rev-vdW-DF2_prefactor_over_the_top_at_300_°C_per_s": "1.1e+13", "log10_rate_constant_per_s": {"rev-vdW-DF2": [-14.3, -9.5, -6.2], "r²SCAN+rVV10": [-17.7, -12.3, -8.6], "optB88-vdW": [-13.6, -8.9, -5.7], "RPBE": [-4.3, -1.2, 0.9], "range": [13.4, 11.1, 9.5], "range_without_RPBE": [4.1, 3.4, 2.9]}}}, "in_rev-vdW-DF2": {"apart": {"Rh(cod)(Cp)*": "C to 1 Rh (×5)", "O*": "O to 3 Rh", "Rh(cyclo[CH2CH2CHCHCH2CHCHCH])(Cp)*": "Rh to 3 Rh; C to 1 Rh (×7)", "OH*": "O to 3 Rh"}, "along_the_path": {"before": {"eV_against_the_top_on_the_structures_mesh": -1.17, "parting_C16–H17_Å": 1.1, "forming_H17–O32_Å": 2.47, "bonded": "C to 1 Rh (×5); O to 3 Rh"}, "top": {"eV_against_the_top_on_the_structures_mesh": 0.0, "parting_C16–H17_Å": 1.5, "forming_H17–O32_Å": 1.13, "bonded": "C to 1 Rh (×5); O to 3 Rh"}, "after": {"eV_against_the_top_on_the_structures_mesh": -0.24, "parting_C16–H17_Å": 2.61, "forming_H17–O32_Å": 1.04, "bonded": "C to 1 Rh (×5); O to 3 Rh"}}, "at_the_top": {"bonds_to_the_slab_Å": {"C22–Rh(s)": [2.11], "C24–Rh(s)": [2.15], "C26–Rh(s)": [2.23], "C28–Rh(s)": [2.18], "C30–Rh(s)": [2.18], "O32–Rh(s)": [2.07, 2.11, 2.12]}, "own_bonds_Å": {"Rh1–C2": 2.13, "Rh1–C4": 2.11, "C2–C4": 1.42, "C4–C6": 1.51, "C6–C9": 1.53, "Rh1–C12": 2.07, "C9–C12": 1.53, "Rh1–C14": 2.34, "C12–C14": 1.45, "C14–C16": 1.41, "C2–C19": 1.53, "C16–C19": 1.52, "Rh1–C22": 2.39, "Rh1–C24": 2.28, "C22–C24": 1.49, "C24–C26": 1.44, "C26–C28": 1.47, "C22–C30": 1.48, "C28–C30": 1.44}, "bader_charge_e": -0.53, "bader_charges_e": {"Rh1": 0.37, "C2": -0.07, "C4": -0.07, "C6": 0.06, "C9": 0.05, "C12": -0.08, "C14": -0.05, "C16": -0.14, "C19": 0.05, "C22": -0.15, "C24": -0.19, "C26": -0.09, "C28": -0.08, "C30": -0.08, "O32": -0.95}, "work_function_eV": {"clean": 5.42, "with_it": 4.16}, "d_band_centre_of_the_bonded_atoms_when_clean_eV": -1.77, "largest_move_of_a_slab_atom_Å": 0.18, "wavenumbers_cm-1": "836i 26 39 56 67 75 102 123 162 171 190 217 259 268 295 308 316 332 357 363 412 423 439 469 517 545 562 585 600 656 676 693 709 746 757 766 779 784 816 828 833 851 872 894 914 917 939 944 968 973 974 1010 1027 1030 1036 1044 1079 1103 1111 1149 1169 1173 1197 1200 1223 1235 1265 1277 1283 1306 1314 1330 1342 1351 1370 1422 1429 1450 1461 1490 2714 2737 2907 2910 2956 2961 2961 2970 2989 2995 2999 3011 3014 3077 3088 3098", "structure_Å": "Rh1 0.00 0.00 3.94; C2 1.73 -1.13 4.44; H3 1.79 -1.95 3.72; C4 0.75 -1.25 5.46; H5 0.15 -2.17 5.45; C6 0.79 -0.54 6.80; H7 1.50 -1.03 7.49; H8 -0.20 -0.63 7.25; C9 1.13 0.95 6.61; H10 0.68 1.54 7.42; H11 2.22 1.12 6.67; C12 0.61 1.46 5.26; H13 -0.22 2.17 5.35; C14 1.52 1.76 4.18; H15 1.31 2.65 3.57; C16 2.72 1.09 3.87; H17 2.36 0.65 2.48; H18 3.55 1.67 3.45; C19 2.99 -0.27 4.49; H20 3.78 -0.77 3.91; H21 3.37 -0.19 5.53; C22 -1.11 -0.98 2.07; H23 -0.22 -1.48 2.55; C24 -1.33 0.49 2.16; H25 -0.54 1.25 2.39; C26 -2.75 0.75 2.21; H27 -3.20 1.66 2.61; C28 -3.44 -0.55 2.22; H29 -4.45 -0.67 2.61; C30 -2.46 -1.59 2.17; H31 -2.61 -2.60 2.56; O32 2.19 0.31 1.42; Rh(s) -0.56 -1.30 0.06; Rh(s) -1.90 1.09 0.18; Rh(s) -3.28 -1.30 0.17; Rh(s) 2.16 -1.31 0.05; Rh(s) 0.82 1.10 0.02; Rh(s) 3.53 1.08 0.03"}}, "notes": ["Rh(cod)(Cp)* is taken as it lands from the gas, with no full bond from its Rh to the slab. A form with one may be much lower, and may be the one in which it lands on another face.", "Whatever has over nine atoms other than H is in a wider cell than the rest. Each energy is taken against its own cell's clean slab."], "doubts": ["Some of these results are doubtful; see the notes after them."], "notes_on_the_results": {"doubts": ["Rh(cyclo[CH2CH2CHCHCH2CHCHCH])(Cp)* is 0.15 eV higher in rev-vdW-DF2 in the lowest pose found with no bond past the usual limit."]}, "run_times": ["a search for a fragment's poses with the learned potential PET-MAD (131 atoms): 1,422 s on 16 vCPUs (AMD EPYC).", "a search for a step's saddles with the learned potential PET-MAD (132 atoms): 3,513 s on 16 vCPUs (AMD EPYC).", "rev-vdW-DF2 search for a saddle and its ends in our DFT code, with the learned potential PET-MAD choosing the steps (132 atoms): 1,996 s on 16 vCPUs (AMD EPYC).", "rev-vdW-DF2 relaxation of a slab in our DFT code (100 atoms): 59 s on 16 vCPUs (AMD EPYC).", "rev-vdW-DF2 single point on a slab in our DFT code, with a search for lower electronic states, 3 runs (100 to 132 atoms): 39 to 2,539 s each on 16 vCPUs (AMD EPYC, Intel Xeon).", "r²SCAN+rVV10 single point on a slab in our DFT code, with a search for lower electronic states, 2 runs (100 to 132 atoms): 298 to 799 s each on 16 vCPUs (AMD EPYC, Intel Xeon).", "optB88-vdW single point on a slab in our DFT code, with a search for lower electronic states, 2 runs (100 to 132 atoms): 86 to 481 s each on 16 vCPUs (AMD EPYC, Intel Xeon).", "RPBE single point on a slab in our DFT code, with a search for lower electronic states, 2 runs (100 to 132 atoms): 68 to 114 s each on 16 vCPUs (AMD EPYC).", "searches for saddles and their ends with a learned potential, and not DFT (132 atoms): 11 s on one shared H100.", "rev-vdW-DF2 force constants of an adsorbate by finite differences in our DFT code, 6 runs (132 atoms): 1,227 to 5,645 s each on 16 vCPUs (AMD EPYC, Intel Xeon)."]}